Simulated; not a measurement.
{"formula": "Cu3Al", "space_group": "Pmmn", "property": "dilute substitutional solute", "of": {"solute": "Bi"}, "method": {"name": "r²SCAN supercell, relaxed in a fixed cell and corrected for its strain", "program": "dft", "known_error": "In pure non-magnetic metals, plain r²SCAN missed 22 measured heats of solution by 0.13 eV on average and up to 0.5, 32 changes of volume by 0.6 Å³ and up to 3.8, with transition metals' the worst, and 18 bindings with a vacancy by 0.07 eV and up to 0.2, and all three heats at saturation were 0.3 to 0.7 eV too high; no compound was checked."}, "notes": ["One atom of Bi took the place of one of Al or Cu in a supercell of 64 atoms that repeats every 9.8 Å, and the atoms were relaxed in the fixed cell. Each of three unlike sites was calculated.", "An element's sites are numbered in the order in which the structure lists them."], "values": {"replaces": "Al", "heat_of_solution_from_its_element_eV": 1.85, "chemical_potential_of_the_replaced_atom_for_that_heat_from_its_element_eV": -0.69, "heat_of_solution_at_saturation_eV": 1.85, "change_of_volume_Å3_per_solute_atom": 14.4}, "structure": {"origin_choice": 2, "cell": {"a": 4.189, "b": 5.119, "c": 4.492}, "sites": [["Cu", "2a", 0.25, 0.25, 0.1661], ["Cu", "4e", 0.25, 0.0009, 0.6627], ["Al", "2b", 0.25, 0.75, 0.1632]], "relaxed_in": "r²SCAN", "starting_structure": "a calculated one from the Materials Project"}, "ground_state": {"method": "r²SCAN", "program": "dft", "energy_above_hull_meV_per_atom": 0, "magnetic_order": "none"}, "notes_on_the_results": {"notes": ["Its heat of solution on Al is 1.85 eV, counted from rhombohedral Bi (space group R-3m). That is for the growth of the host that favours the solute most, with a chemical potential, counted from the element at 0 K, of −0.69 eV for Al, in equilibrium with solid Cu₁₀Al₃ (structure by analogy). The heat would be 2.73 eV on Cu2 and 2.87 eV on Cu1, in the growth that favours each. So those differences needn't be site preferences. The Bi prefers the site of Al to that of Cu2 by 0.91 eV where the host is grown poorest in Al, and the site of Al to that of Cu2 by 0.78 eV where it is poorest in Cu. None of the compounds of Bi that were calculated would form first in that growth, so the heat at saturation is the same. The higher the heat at saturation, the less dissolves.", "With the Bi on Al, relaxing moves the nearest atoms: 12 Cu by 0.11 Å outwards on average. The Bi stays on the site, and as nearest neighbours has 12 Cu at 2.67 to 2.70 Å. By the cell's stress and the host's bulk modulus, each atom of Bi would swell the crystal by 14.4 Å³, or 120% of a mean atom's volume. For the fixed cell's strain, 0.08 eV has been taken off its energy there. For a large misfit, larger cells changed the heats by up to 0.2 eV in our three tests, and may change them by more. This state has no moments, and no run started with one on the solute.", "On Cu2 the Bi would change the volume by +18.8 Å³, and has 8 Cu at 2.63 to 2.70 Å and 4 Al at 2.78 to 2.84 Å. On Cu1 it would change the volume by +19.0 Å³, and has 8 Cu at 2.66 to 2.73 Å and 4 Al at 2.75 to 2.82 Å.", "No site between the atoms was calculated. Each cell was relaxed again after the Bi had been pushed 0.3 Å off its place, so that no symmetry could hold it. That gained no more than 0.02 eV. A lower form may still have been missed. Zero-point motion and the entropy of vibrations are left out."]}, "run_times": {"this_property": ["Choice of a supercell: 3 s on 16 vCPUs (AMD EPYC).", "r²SCAN single point (8 atoms, 1,728 k-points): 33 s on 4 vCPUs (Intel Xeon 6975P-C).", "r²SCAN single point, 8 runs: from 13 s (8 atoms, 1,728 k-points) to 5.4 min (64 atoms, 6×6×6 k-mesh) on 16 vCPUs (AMD EPYC), summing to 20 min.", "r²SCAN relaxation in a fixed cell, 9 runs (64 atoms, 3×3×3 k-mesh): from 79 s to 2.3 min (both of those: 5 steps) on 16 vCPUs (AMD EPYC), summing to 15 min.", "Together these used 9.4 vCPU-hours.", "Its runs, timed or not, include those on the perfect crystal, but not any shared ones behind its elements' energies and its competing phases."]}}